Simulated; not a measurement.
{"film": "amorphous In–Ga–Zn oxide (In:Ga:Zn = 3:1:2)", "defect": "one added H", "method": "Plane-wave PAW DFT in VASP 6.6.1, with the potentials In_d, Ga_d_GW, Zn, O and H, at 450 eV, in a periodic amorphous cell of about 72 metal atoms, made self-consistent at the one k-point (¼, ¼, ¼). Each run begins with a rough one in PBEsol, which in a charged cell gives a BRMIX warning, as it starts from neutral atoms. Every run is a single point at a structure that r²SCAN relaxed in our DFT code, in a cell that a learned potential had quenched. A defect's structure is a minimum from a search about one site. It needn't be the lowest there, nor its charge the stable one. The cell has one defect for about 100 O, and a uniform background cancels any charge. Its O are matched to the perfect film's by the least movement, which also names any vacant site, and a distance from the defect is from the nearest of that site and its H. r²SCAN and LAK are meta-GGAs, and HSE06 is a screened hybrid. A quadrupole coupling, as NMR sees it, is C_Q = eQV_zz/h, where V_zz is the largest principal value in size of the electric field gradient at the nucleus, with the atoms at rest and no spin. η is that tensor's asymmetry, from 0 to 1, and near 1 the sign of C_Q means little. Q is 2.85783 for ²H, −25.58 for ¹⁷O, 772 for ¹¹⁵In, 107 for ⁷¹Ga and 122 for ⁶⁷Zn, in mb (Pyykkö, Mol. Phys. 116, 1328, 2018), the last good to 8%. The cores are frozen, so their polarisation is left out. The atoms described are any H, any hydroxyl's O, the nearest metal to any H on metal and, where electrons are trapped, the nearby metal or pair of metals whose spheres gain most s electrons in r²SCAN. Beside an H, those must also match the metals that hold the electrons in our DFT code. If that leaves no O or no metal, the most changed one is added, which is that within 4 Å whose 1s level the defect moves most, up or down. In, Ga and Zn count as bonded to O within 2.65, 2.35 and 2.5 Å, and to H within 2.45, 2.2 and 2.25, and H to O within 1.3.", "film's_making": "The film is modelled by 7 cubic, periodic and stoichiometric cells of 168 atoms, with no surface and no hydrogen of their own. A learned potential cooled each from a melt, at 10 K/ps from 1,900 to 700 K, at no pressure. 1 more of this film's cells was dropped for beginning to crystallise. r²SCAN relaxed the cells to zero pressure, though a cube keeps a shear stress of about 1 GPa, and aged them: it put a vacancy (neutral, and +2) or a proton at each O, or a hydride beside each metal atom, relaxed, undid that and relaxed again, and kept any form that was over 0.04 eV lower with no O–O or metal–metal bond. A wider search can still find lower ones. A sputtered or ALD film isn't made so, and its structure may differ.", "known_errors": "Against PySCF's r²SCAN with all electrons in 11 small molecules, the gradients at In, Ga and Zn were on average 10 to 12% too small with the usual potentials, and 2 to 4% with semicore ones, which free the next s and p shells. With either they were about 4% too small at O, and 3% too large at H. In four cells of amorphous InGaZnO₄, semicore potentials raised In's by 10%, Ga's by 9% and Zn's by 4%. No value here is corrected for that. In five defects' cells with the usual potentials, a cutoff of 600 eV or four k-points moved an element's in r²SCAN by under 1% on average. No larger cell was tried, and no second code has repeated a film.", "lab_check": "Against seven measured couplings of Zn, Ga and O in crystalline oxides and hydroxides, r²SCAN's median miss was 20%, which misses our bar of 15%, LAK's 20% and HSE06's 18%. r²SCAN's were 20 to 26% too small at three Ga, 43% at the one Zn, and up to 17% too large at three O. With semicore potentials, which we tried afterwards, its median miss was 18%. We found none at In or H, or in a film.", "series": "Quadrupole couplings: added H atoms in amorphous In–Ga–Zn oxide (In:Ga:Zn = 3:1:2)", "cell": {"name": "cell 7, site 103", "atoms_with_no_defect": "In36 Ga12 Zn24 O96", "side_Å": 12.89, "film's_density_g/cm³": 6.19}, "charge": "−1", "hydrogen_is": "a hydroxyl", "atoms_within_4_Å_of_the_defect_or_described_below,_by_their_numbers_in_this_cell,_xyz_in_Å": "H 168: 0.00 0.00 0.00; O 144: -0.20 0.79 -0.54; O 140: 0.73 -0.91 1.65; O 103: 1.43 -1.19 -1.24; Ga 46: 0.47 2.15 0.49; O 99: -1.84 -1.33 -0.38; In 27: 0.47 0.27 -2.55; In 5: -1.53 -1.48 1.77; In 24: 2.68 -0.55 0.54; O 102: -0.56 1.88 1.99; O 113: 2.08 1.48 1.23; Ga 45: -2.66 0.14 -1.33; In 10: -0.41 -2.63 -1.34; In 8: 0.78 0.67 3.00; O 92: -1.58 0.82 -2.74; O 129: -3.20 1.29 0.05; O 78: -0.12 -3.46 0.68; O 81: 1.77 2.17 -2.30; Zn 60: 1.20 -2.88 2.09; O 116: -0.51 -1.74 -3.32; O 122: 0.44 3.85 -0.08; O 137: -2.84 -0.14 2.74; In 31: -2.66 2.09 2.04; Zn 62: -4.40 -0.50 -2.87", "about_this_form": ["A wider search in r²SCAN has since found a lower form at this site and charge.", "In r²SCAN this form's highest filled level lies over the conduction edge or within 0.3 eV of it, so in a larger cell the band may take its electrons.", "Its H is bonded as at charge +1, and metals nearby trap the two further electrons. Except in Ga-rich films with no In, such forms nearly always lie over their site's form at +1 in HSE06, even with the Fermi level at the conduction edge."], "nuclei": [{"nucleus": "²H of atom 168", "is": "a hydroxyl's H", "neighbours_(and_how_many_O_each_metal_has)": "nearest O at 0.973 and 2.02 Å; its O has Ga at 1.83 Å (4 O), In at 2.19 Å (6 O)", "C_Q_MHz": {"r²SCAN": 0.263, "LAK": 0.263, "HSE06": 0.266}, "η": {"r²SCAN": 0.06, "LAK": 0.06, "HSE06": 0.06}}, {"nucleus": "¹⁷O of atom 144", "is": "a hydroxyl's O", "neighbours_(and_how_many_O_each_metal_has)": "Ga at 1.83 Å (4 O), In at 2.19 Å (6 O); H at 0.973 Å", "from_the_defect_Å": 0.97, "in_the_perfect_film": "Ga at 1.83 Å (4 O), Ga at 1.83 Å (4 O), In at 2.16 Å (6 O)", "moved_from_there_Å": 0.81, "in_the_perfect_film_in_r²SCAN": {"C_Q_MHz": 5.41, "η": 0.28}, "C_Q_MHz": {"r²SCAN": -5.9, "LAK": -6.24, "HSE06": -5.88}, "η": {"r²SCAN": 0.92, "LAK": 0.81, "HSE06": 0.96}}, {"nucleus": "⁷¹Ga of atom 45", "is": "a metal with a share of the trapped electrons", "neighbours": "O at 1.88, 1.90 and 1.93 Å; nearest metal Zn at 2.41 Å", "from_the_defect_Å": 2.97, "in_the_perfect_film": "O at 1.81, 1.82, 1.83 and 1.88 Å; nearest metal Ga at 3.13 Å", "moved_from_there_Å": 0.66, "s_electrons_gained_in_r²SCAN": 0.09, "in_the_perfect_film_in_r²SCAN": {"C_Q_MHz": 11.4, "η": 0.41}, "C_Q_MHz": {"r²SCAN": 10.7, "LAK": 11.5, "HSE06": 11.9}, "η": {"r²SCAN": 0.93, "LAK": 0.78, "HSE06": 0.71}}, {"nucleus": "⁶⁷Zn of atom 62", "is": "a metal with a share of the trapped electrons", "neighbours": "O at 2.05, 2.11, 2.11 and 2.33 Å; nearest metal Ga at 2.41 Å", "from_the_defect_Å": 5.27, "in_the_perfect_film": "O at 1.94, 2.04, 2.04, 2.04 and 2.29 Å; nearest metal In at 2.91 Å", "moved_from_there_Å": 0.28, "s_electrons_gained_in_r²SCAN": 0.09, "in_the_perfect_film_in_r²SCAN": {"C_Q_MHz": 15.4, "η": 0.71}, "C_Q_MHz": {"r²SCAN": -9.7, "LAK": -11.3, "HSE06": -12.3}, "η": {"r²SCAN": 0.53, "LAK": 0.49, "HSE06": 0.41}}], "other_atoms_within_4_Å": {"columns": "the atom (and its neighbours), its distance from the defect in Å, C_Q in MHz in the perfect film in r²SCAN, the same here in r²SCAN, LAK and HSE06, and η here in r²SCAN", "rows": ["O 140 (In3Zn) 2.02 4.30 3.60 3.45 3.76 0.56", "O 103 (In4) 2.23 2.23 -2.44 -2.27 -2.61 0.75", "Ga 46 (4 O) 2.25 18.8 -16.5 -16.4 -17.1 0.37", "O 99 (In2GaZn) 2.30 2.39 2.54 2.41 2.63 0.42", "In 27 (6 O) 2.61 -282 153 153 160 0.79", "In 5 (5 O) 2.77 126 106 106 115 0.80", "In 24 (6 O) 2.79 -69 -97 -97 -103 0.51", "O 102 (In2Ga) 2.79 3.31 4.30 3.95 4.55 0.04", "O 113 (In2GaZn) 2.83 2.98 2.86 2.73 2.92 0.52", "In 10 (6 O) 2.98 158 187 188 197 0.72", "In 8 (5 O) 3.17 -310 -252 -250 -266 0.61", "O 92 (In2Ga, was InGaZn) 3.27 4.40 5.32 4.89 5.58 0.20", "O 129 (InGa2) 3.45 4.95 5.19 4.74 5.42 0.28", "O 78 (In3Zn) 3.53 -1.59 -1.46 -1.37 -1.54 0.50", "O 81 (In3Zn) 3.62 -1.80 -1.19 1.14 -1.31 0.96", "Zn 60 (6 O, was 5 O) 3.75 25.5 -24.7 -25.3 -25.7 0.65", "O 116 (In3Zn) 3.79 2.68 -2.64 -2.47 -2.76 0.87", "O 122 (InGaZn) 3.88 5.05 4.78 4.37 5.01 0.22", "O 137 (In3Zn) 3.95 -3.39 -3.40 -3.23 -3.53 0.33", "In 31 (6 O) 3.95 -66 -88 -88 -96 0.50"]}, "run_times": ["r²SCAN ground state, with core levels and field gradients, in VASP, 2 runs (168 to 169 atoms): 559 to 721 s each on 16 vCPUs (AMD EPYC).", "LAK ground state, with core levels and field gradients, in VASP (169 atoms): 1,171 s on 16 vCPUs (AMD EPYC).", "HSE06 ground state, with core levels and field gradients, in VASP (169 atoms): 2,491 s on 16 vCPUs (AMD EPYC)."]}